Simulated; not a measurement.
{"title": "W dissolved in NbSi₂", "series": ["Guests in NbSi₂, between the sites", "Guests in NbSi₂, on the Nb site", "Guests in NbSi₂, on the Si site", "W in silicides, between the sites", "W in silicides, on a metal's site", "W in silicides, on a non-metal's site"], "method": "Plane-wave PAW DFT in our DFT code, in a neutral periodic cell of the ideal crystal, of fixed size, at 0 K, with no zero-point energy or spin–orbit coupling. The learned potential PET-OMat-S 1.0 proposed starting structures, and gives none of the values. r²SCAN relaxed them with quicker settings: a 2×2×2 k-mesh, a smearing of 0.2 eV, coarser grids, larger cores for a host's late metals, and plane waves that fade out around 390 eV. r²SCAN's energies are single points at those structures, on a 5×5×5 mesh (interpolated from a coarser one) with that cutoff at 390 eV and a search for lower electronic and magnetic states, and are extrapolated from a smearing of 0.1 eV to none. PBEsol, RPBE and optB86b-vdW gave single points on the coarse mesh, with spin only where r²SCAN has moments and with those structures stretched to each one's own lattice, and take r²SCAN's correction for the mesh.", "definitions": "A solution energy is that of putting one guest atom in the crystal, and is positive where that costs energy. The guest comes from body-centred cubic W. A removed host atom goes to a reservoir at either of two limits. Each is where the host meets that pure element (body-centred cubic Nb; diamond-cubic Si) or, if that comes first, where the other element's vacancies cost nothing. Each method has its own limits, which are named as in r²SCAN. These are outer bounds, which ignore antisites, the host's other compounds and any that the guest would form. A relaxation volume is by how much the defect would swell the crystal at a fixed shape (which the bulk modulus also assumes), from the cell's pressure. The strain energy is roughly what that swelling would take off the solution energy, and hasn't been taken off. A route's highest saddle includes the making of any vacancy, and so is its activation energy in equilibrium, along its easiest direction. Routes and sites that aren't listed aren't compared, and may be lower.", "known_errors": "These solution energies haven't been checked against measurements. Interstitials' barriers in compounds haven't been checked against measurements. In compounds, activation energies were on average 51% off the measured ones, and 9 of 10 were too high. That misses our mark for the values. In tests, a final mesh 1.6 times as dense moved 9 solution energies by 0.03 eV on average (0.9% of their size, and 0.06 eV at most). Cells of twice the size moved 15 solution energies by 0.05 eV on average (1.4% of their size, and 0.19 eV at most). VASP in our DFT code's place moved 9 solution energies by 0.01 eV on average (0.3% of their size, and 0.03 eV at most).", "host": {"name": "NbSi₂", "structure": "CrSi₂ type", "space_group": "P6_222 (180)", "r²SCAN lattice constants, Å": [4.795, 4.795, 6.582], "r²SCAN bulk modulus, GPa": 185, "supercell": "162 sites, at least 13.16 Å from their images", "formation energy, eV per atom": {"r²SCAN": -0.54, "PBEsol": -0.66, "RPBE": -0.53, "optB86b-vdW": -0.53}, "r²SCAN mean Bader charges, e": {"Nb": 0.9, "Si": -0.45}, "r²SCAN chemical potentials, in eV from the pure elements'": {"Nb-rich": {"Nb": 0.0, "Si": -0.8}, "Si-rich": {"Nb": -1.61, "Si": 0.0}}}, "sites": {"on the Nb site": {"solution energy, eV": {"against pure Nb": {"r²SCAN": 0.89, "PBEsol": 0.8, "RPBE": 0.83, "optB86b-vdW": 0.84}, "Nb-rich": {"r²SCAN": 0.89, "PBEsol": 0.8, "RPBE": 0.83, "optB86b-vdW": 0.84}, "Si-rich": {"r²SCAN": -0.72, "PBEsol": -1.17, "RPBE": -0.75, "optB86b-vdW": -0.76}}, "agreement": "r²SCAN, PBEsol, RPBE and optB86b-vdW put its value against pure Nb from 0.80 to 0.89 eV, a spread of 10% of r²SCAN's value.", "in r²SCAN": {"guest's nearest atoms' distances, Å": {"Si": [2.59, 2.59, 2.59, 2.59, 2.72, 2.72, 2.72, 2.72, 2.82, 2.82], "Nb": [3.25, 3.25, 3.26, 3.26]}, "guest's Bader charge, e": 0.2, "guest's Bader volume, Å³": 16.1, "guest's moment, μB": 0.0, "relaxation volume, Å³": -4.0, "those distances in the perfect crystal, Å": {"Si": [2.61, 2.61, 2.61, 2.61, 2.74, 2.74, 2.74, 2.74, 2.84, 2.84], "Nb": [3.25, 3.25, 3.25, 3.25]}, "guest's distance from the site, Å": 0.0, "largest move of a host atom, Å": 0.02, "strain energy of the fixed cell, eV": 0.0, "atoms around the guest (x y z from it, Å)": "Si -1.25 -0.65 2.18; Si 1.25 0.65 2.18; Si -1.25 0.65 -2.18; Si 1.25 -0.65 -2.18; Si -2.38 1.31 0.00; Si -2.38 -1.31 -0.01; Si 2.38 -1.31 0.00; Si 2.38 1.31 -0.01; Si 0.00 -2.82 0.00; Si 0.00 2.82 0.00; Nb -1.20 2.08 2.19; Nb 1.20 -2.08 2.19; Nb -1.20 -2.08 -2.20; Nb 1.20 2.08 -2.20"}}, "on the Si site": {"solution energy, eV": {"against pure Si": {"r²SCAN": 2.74, "PBEsol": 2.84, "RPBE": 2.57, "optB86b-vdW": 2.61}, "Nb-rich": {"r²SCAN": 1.94, "PBEsol": 1.85, "RPBE": 1.78, "optB86b-vdW": 1.81}, "Si-rich": {"r²SCAN": 2.74, "PBEsol": 2.84, "RPBE": 2.57, "optB86b-vdW": 2.61}}, "agreement": "r²SCAN, PBEsol, RPBE and optB86b-vdW put its value against pure Si from 2.57 to 2.84 eV, a spread of 10% of r²SCAN's value.", "in r²SCAN": {"guest's nearest atoms' distances, Å": {"Si": [2.63, 2.63, 2.73, 2.73, 2.77, 3.21, 3.21, 3.24, 3.25], "Nb": [2.66, 2.67, 2.7, 2.81, 2.81]}, "guest's Bader charge, e": -0.04, "guest's Bader volume, Å³": 16.6, "guest's moment, μB": 0.0, "relaxation volume, Å³": 6.0, "those distances in the perfect crystal, Å": {"Si": [2.56, 2.56, 2.63, 2.84, 2.84, 3.16, 3.16], "Nb": [2.61, 2.61, 2.74, 2.74, 2.84]}, "guest's distance from the site, Å": 0.16, "largest move of a host atom, Å": 0.1, "strain energy of the fixed cell, eV": 0.01, "atoms around the guest (x y z from it, Å)": "Si -1.28 0.58 2.22; Si -0.13 -1.39 -2.23; Nb 1.14 -0.75 2.29; Nb -0.09 1.37 -2.29; Nb 2.34 1.35 0.00; Si 2.35 -1.38 0.01; Si -0.03 2.73 -0.01; Si -2.40 -1.38 0.00; Nb -0.07 -2.81 -0.03; Nb -2.47 1.34 0.03; Si 2.34 -0.08 -2.20; Si 1.10 2.07 2.20; Si -1.27 -2.03 2.18; Si -2.40 -0.08 -2.18"}}, "added, as an interstitial": {"solution energy, eV": {"r²SCAN": 5.19, "PBEsol": 5.3, "RPBE": 4.97, "optB86b-vdW": 4.98}, "agreement": "r²SCAN, PBEsol, RPBE and optB86b-vdW put it from 4.97 to 5.30 eV, a spread of 6% of r²SCAN's value.", "in r²SCAN": {"form": "The guest lies off the sites, 1.73 Å from the nearest.", "guest's nearest atoms' distances, Å": {"Si": [2.28, 2.28, 2.3, 2.3], "Nb": [2.58, 2.59, 2.86, 2.86]}, "guest's Bader charge, e": -1.16, "guest's Bader volume, Å³": 18.0, "guest's moment, μB": 0.0, "relaxation volume, Å³": 26.3, "atoms around the guest (x y z from it, Å)": "Si 1.73 0.43 -1.42; Si -1.72 0.43 1.43; Si -1.49 -1.13 -1.34; Si 1.50 -1.12 1.35; Nb -1.33 1.93 -1.09; Nb 1.33 1.93 1.09; Nb 1.27 -2.33 -1.09; Nb -1.27 -2.33 1.09; Nb 0.01 -0.20 -3.27; Nb 0.00 -0.20 3.27", "strain energy of the fixed cell, eV": 0.17}}}, "compared": {"Nb-rich": {"lowest of these sites": {"r²SCAN": "Nb site", "PBEsol": "Nb site", "RPBE": "Nb site", "optB86b-vdW": "Nb site"}, "each route's highest saddle over the guest on its lowest site, eV": {"as an interstitial": {"r²SCAN": 5.16, "PBEsol": 5.27, "RPBE": 4.95, "optB86b-vdW": 5.0}, "by Nb vacancies": {"r²SCAN": 9.22, "PBEsol": 9.06, "RPBE": 8.52, "optB86b-vdW": 8.64}}, "lowest of these routes": {"r²SCAN": "as an interstitial", "PBEsol": "as an interstitial", "RPBE": "as an interstitial", "optB86b-vdW": "as an interstitial"}}, "Si-rich": {"lowest of these sites": {"r²SCAN": "Nb site", "PBEsol": "Nb site", "RPBE": "Nb site", "optB86b-vdW": "Nb site"}, "each route's highest saddle over the guest on its lowest site, eV": {"as an interstitial": {"r²SCAN": 6.76, "PBEsol": 7.24, "RPBE": 6.53, "optB86b-vdW": 6.6}, "by Nb vacancies": {"r²SCAN": 7.62, "PBEsol": 7.08, "RPBE": 6.94, "optB86b-vdW": 7.04}}, "lowest of these routes": {"r²SCAN": "as an interstitial", "PBEsol": "by Nb vacancies", "RPBE": "as an interstitial", "optB86b-vdW": "as an interstitial"}}}, "run_times": ["r²SCAN relaxation of the perfect supercell, in our DFT code (162 atoms): 75 s on 16 vCPUs (AMD EPYC).", "r²SCAN single points at the full cutoff, on the fine mesh with a search for lower electronic states, and on the coarse mesh, in our DFT code, 6 runs (162 to 163 atoms): 34 to 43 s each on one H100.", "single points in PBEsol, RPBE, optB86b-vdW, in our DFT code, 4 runs (162 to 163 atoms): 15 to 23 s each on one H100.", "relaxations of a reference crystal or molecule in each functional, in our DFT code, 8 runs (1 to 9 atoms): 4 to 38 s each on 8 vCPUs (AMD EPYC).", "a search for single sites' forms with the learned potential PET-OMat-S 1.0, which only proposes structures, 2 runs (162 atoms): 77 to 81 s each on 4 vCPUs (AMD EPYC).", "r²SCAN relaxations of one site, in our DFT code, 2 runs (162 atoms): 324 to 361 s each on 8 vCPUs (AMD EPYC 9755).", "a search for forms and paths with the learned potential PET-OMat-S 1.0, which only proposes structures (163 atoms): 1,112 s on 8 vCPUs (Intel Xeon).", "a stretch of the search for the lowest path, which is many r²SCAN relaxations and elastic bands, in our DFT code (163 atoms): 333 s on one H100."]}